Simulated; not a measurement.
{"fragment": "SiFN(CH3)2", "formula": "SiC2H6NF", "face": "IrSi(011)", "about": "Part of a network of reactions for the thermal atomic layer deposition of IrSi on itself. The slab was cut from the crystal at rev-vdW-DF2's lattice (a = 5.556, b = 3.295, c = 6.265 Å), and is 7.4 Å thick, with its lowest 50% of atoms held and Si outermost. In rev-vdW-DF2 it had the lowest surface energy, by only 1 to 3%, of 38 endings of 9 low-index faces that aren't polar, each in its smallest cell, at chemical potentials midway between those of the film's equilibria with its two neighbouring solids. In rev-vdW-DF2's tests of this slab with Cl, CO and an adatom, a finer k-mesh than the energies' moved an energy of adsorption by up to 0.03 eV (1.6%), and more held layers by 0.07 eV (4.1%), where the percentages are of those energies' mean size.", "method": "Plane-wave PAW DFT. rev-vdW-DF2 made the structures and vibrations, from starts that learned potentials proposed, and r²SCAN+rVV10, optB88-vdW and RPBE are single points on those structures. optB88-vdW is close kin to rev-vdW-DF2, so their agreement shows little, and RPBE has no dispersion, so it binds large fragments too weakly. A star marks what is adsorbed. Each fragment is alone in its cell on a clean face, where a film that grows is crowded and rough. Energies are electronic, with no zero-point energy unless they say so. The slab is Ir48Si48, with its lowest 48 atoms held, in a cell of 1.57 nm² by 25 Å, with a dipole correction. Its k-mesh is 2×2 shifted for structures and 2×2 shifted for energies, which are extrapolated from a Gaussian smearing of 0.2 eV. Each energy had a search for lower electronic states. rev-vdW-DF2's also tested for a magnet, and the other methods have spin only where it found one. Free molecules and solids were relaxed in rev-vdW-DF2 too, in cells and meshes of their own, and each method has one cutoff for them and the slab. Atoms count as bonded within 1.22 times the sum of their covalent radii plus 0.1 Å, and hollows of different stacking aren't told apart. Wavenumbers are with the slab held still, so by the reduced mass the stretch of a bond to one of its atoms is too low, by up to about half where that atom is much the lighter.", "search": "The learned potential PET-MAD relaxed 112 starts, which were made by docking it at random sites. It then tried 96 changes to the lowest. Another learned potential relaxed 144 more starts. DFT relaxed 2 of the proposed structures.", "known_errors": ["Against 9 binding energies of H, O and small molecules on Ru, Rh and Ir, derived from measurements, the mean absolute error was 0.33 eV (29% of the mean size) in rev-vdW-DF2, 0.49 (43%) in r²SCAN+rVV10, 0.33 (29%) in optB88-vdW and 0.29 (25%) in RPBE. In rev-vdW-DF2, all of them were too strong. RPBE's error is mostly that of NH₃ and two alkanes, which it binds too weakly or not at all. In rev-vdW-DF2, 7 differences between them of over 0.2 eV (0.61 on average) were 25% off, and 100% had the right sign. So rev-vdW-DF2 missed our pass mark (0.2 eV and 25%, with differences under 50% off and 85% right in sign). Trends between faces are barely tested. No measured case had a halogen, a precursor or a large ligand, or was on Mo or a compound.", "A random 75 early fragments were searched again, about three times as hard and from another seed. In rev-vdW-DF2 that found a state over 0.1 eV lower (3% of a mean formation energy) in 6 of them, by at most 0.8 eV. The larger ones among them had had about 50 to 65 starts on PET-MAD, where later ones have 112."], "first_starts_that_became_something_else_on_PET-MAD": {"SiN(CH3)2* + F*": 9}, "formation_energy_eV": {"reaction": "2 CH4(g) + NH3(g) + SiH4(g) + HF(g) → SiFN(CH3)2* + 5 H2(g)", "rev-vdW-DF2": -2.15, "r²SCAN+rVV10": -2.27, "optB88-vdW": -2.16, "RPBE": -0.49, "range": "1.78 eV, 101% of their mean size (0.12 eV without RPBE)", "signs": "agree"}, "in_rev-vdW-DF2": {"bonded": "N to 1 Si; Si to 2 Ir and 1 Si", "bonds_to_the_slab_Å": {"N5–Si(s)": [1.96], "Si10–Ir(s)": [2.32, 2.33], "Si10–Si(s)": [2.79]}, "own_bonds_Å": {"C1–N5": 1.49, "N5–C6": 1.49, "N5–Si10": 1.91, "Si10–F11": 1.62}, "bader_charge_e": 0.49, "bader_charges_e": {"C1": 0.27, "N5": -1.5, "C6": 0.28, "Si10": 2.1, "F11": -0.86}, "work_function_eV": {"clean": 4.95, "with_it": 4.41}, "d_band_centre_of_the_bonded_atoms_when_clean_eV": -2.11, "largest_move_of_a_slab_atom_Å": 0.33, "poses_and_their_eV_above_it_on_the_structures_mesh": [["N to 1 Si; Si to 2 Ir and 1 Si", 0.0], ["N to 1 Si; Si to 2 Ir and 1 Si", 0.19]], "structure_Å": "C1 0.00 0.00 2.52; H2 0.56 0.01 3.47; H3 0.43 -0.75 1.84; H4 -1.05 -0.25 2.71; N5 0.08 1.35 1.89; C6 -0.48 2.36 2.83; H7 -1.54 2.12 3.02; H8 -0.43 3.36 2.38; H9 0.08 2.35 3.77; Si10 1.81 1.86 1.25; F11 2.36 2.62 2.57; Si(s) -0.72 1.54 0.12; Ir(s) 1.23 2.77 -0.79; Ir(s) 3.23 0.82 -0.28"}, "run_times": ["a search for a fragment's poses with the learned potential PET-MAD (107 atoms): 735 s on 16 vCPUs (Intel Xeon).", "relaxations with a learned potential, and not DFT (107 atoms): 26 s on one shared H100.", "rev-vdW-DF2 relaxation of a slab, 3 runs (96 to 107 atoms): 55 to 300 s each on 16 vCPUs (AMD EPYC, Intel Xeon).", "rev-vdW-DF2 single point on a slab, with a search for lower electronic states, 3 runs (96 to 107 atoms): 29 to 622 s each on 16 vCPUs (AMD EPYC, Intel Xeon).", "r²SCAN+rVV10 single point on a slab, with a search for lower electronic states, 2 runs (96 to 107 atoms): 116 to 627 s each on 16 vCPUs (AMD EPYC, Intel Xeon).", "optB88-vdW single point on a slab, with a search for lower electronic states, 2 runs (96 to 107 atoms): 31 to 62 s each on 16 vCPUs (AMD EPYC, Intel Xeon).", "RPBE single point on a slab, with a search for lower electronic states, 2 runs (96 to 107 atoms): 21 to 33 s each on 16 vCPUs (AMD EPYC).", "rev-vdW-DF2 force constants of an adsorbate by finite differences in the DFT code, 2 runs (107 atoms): 1,280 to 1,823 s each on 16 vCPUs (Intel Xeon)."]}